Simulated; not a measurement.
{"formula": "Cs3InO3", "space_group": "C2/m", "property": "refractive index and optical absorption", "method": {"name": "r²SCAN+rVV10 by independent particles, moved to HSE06's gap, without excitons, local fields, phonons or spin–orbit coupling", "program": "dft", "known_error": "In our tests on 54 crystals with direct gaps over 1.2 eV, it missed the refractive index measured below the gap by 3% on average, while Abbe numbers were about a quarter too high, and absorption near the edge was often only half the measured."}, "notes": ["The onsets share the error of HSE06's gap. In our tests on 31 oxides and halides of Zn, Cd, Ga, In, Ge, Sn or Sb, HSE06's gap was nearly always narrower than the measured one, by 0.55 eV on average.", "The remaining notes are on the crystal's structure and ground state.", "The gap in r²SCAN+rVV10 is typically 20 to 30% too narrow, by our tests."], "caution": "The crystal's structure or ground state is in some doubt; see the notes after the results.", "values": {"refractive_index_at_long_wavelengths": 1.84, "electronic_permittivity": 3.37, "refractive_index_at_589_nm": 1.88, "refractive_index_at_589_nm_by_polarisation": {"at 38° from c": 1.85, "along b": 1.89, "at 51° from a": 1.91}, "birefringence_at_long_wavelengths": 0.05, "birefringence_at_589_nm": 0.057, "abbe_number": 25, "onset_of_direct_absorption_at_1_per_μm_eV": 3.94, "onset_above_band_gap_eV": 0.26, "onset_of_direct_absorption_at_10_per_μm_eV": 4.4, "direct_absorption_at_589_nm_per_μm": 0, "efficiency_of_an_ideal_solar_cell_0.5_μm_thick_by_direct_absorption_percent": 0.1}, "structure": {"cell": {"a": 7.877, "b": 12.226, "c": 7.329, "beta": 102.77}, "sites": [["Cs", "4g", 0, 0.1984, 0], ["Cs", "4h", 0, 0.2621, 0.5], ["Cs", "4i", 0.3655, 0, 0.1558], ["In", "4i", 0.1712, 0, 0.6514], ["O", "4i", 0.0996, 0, 0.3537], ["O", "8j", 0.2063, 0.3622, 0.2288]], "relaxed_in": "r²SCAN+rVV10", "starting_structure": "a calculated one from the Open Quantum Materials Database"}, "ground_state": {"method": "r²SCAN+rVV10", "program": "dft", "energy_above_hull_meV_per_atom": 8, "magnetic_order": "none"}, "notes_on_the_results": {"notes": ["Every transition is moved up by 0.96 eV, which makes the least direct gap 3.70 eV, as in HSE06. That is also its band gap, to within 0.02 eV.", "The transition across r²SCAN+rVV10's least direct gap, at Γ, is forbidden or nearly so: its Kane energy 2|p|²/m is under 0.01 eV. The first transition at that point whose mean Kane energy is 1 eV or more lies 0.22 eV higher.", "Some polarisation reaches 1 per μm at 3.91 eV, and at 4.03 eV all of them do, a spread of 0.12 eV. The first polarisation lies nearly perpendicular to the bc plane and the last at 16° from c, 80° apart.", "Up to 11 eV, the mean ε₂, smoothed by 0.1 eV, has peaks of 1.8 at 5.3 eV, 3.2 at 6.3 eV and 2.3 at 8.1 eV.", "The remaining notes are on the crystal's structure and ground state.", "The crystal lies 8 meV per atom above another structure of this formula, one from the Materials Project in space group P2_1/c."]}, "run_times": {"this_property": ["HSE06 single point with band energies (14 atoms, 30 k-points, bands at 5 k-points): 29 s on 16 vCPUs (Intel Xeon).", "r²SCAN+rVV10 single point with independent-particle optics (14 atoms, 60 k-points, 30-point k-mesh for the optics, 122 bands, k·p interpolation between the k-points): 89 s on 4 vCPUs (Intel Xeon).", "r²SCAN+rVV10 single point with independent-particle optics (14 atoms, 60 k-points, 1 k-point for the optics, 29 empty bands): 47 s on 4 vCPUs (Intel Xeon).", "Together these used 17 vCPU-minutes."]}}